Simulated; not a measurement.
{"formula": "Y6Al3S14", "space_group": "P3", "property": "Bader charges", "method": {"name": "r²SCAN, with Bader's analysis of the density", "program": "our DFT code", "known_error": "In our tests on over 100 crystals, our DFT code's and VASP's mean charges of an element differed by 0.01 e in the median, and by about 0.3 e at most, in perchlorates, where our DFT code's match a calculation with all the electrons."}, "notes": ["Sites are numbered by element in the order of the structure's list, and are given only where an element's atoms differ by 0.05 e or more.", "A Bader charge is not an oxidation state: in a salt it's usually smaller, and in an alloy it also counts how the atoms share the space.", "Our own script averages the atoms' charges, and gives any maximum of the density on a bond between two like atoms of a non-metal or metalloid to those atoms.", "Electrons between the atoms, as in an electride, count as an atom's unless the density has a maximum there."], "caution": "The crystal's structure or ground state is in some doubt; see the notes after the results.", "values": {"mean_charges_e": {"Y": 2.06, "Al": 2.36, "S": -1.39}, "charges_of_unlike_sites_e": {"S1": -1.44, "S2": -1.44, "S3": -1.43, "S4": -1.4, "S5": -1.41, "S6": -1.28}, "mean_basin_volumes_Å3": {"Y": 14.5, "Al": 4.8, "S": 27.6}}, "structure": {"cell": {"a": 9.564, "c": 6.154}, "sites": [["Y", "3d", 0.0374, 0.4864, 0], ["Y", "3d", 0.2877, 0.1796, 0.493], ["Al", "1a", 0, 0, 0.0656], ["Al", "1b", "1/3", "2/3", 0.5714], ["Al", "1c", "2/3", "1/3", 0.6791], ["S", "1a", 0, 0, 0.7044], ["S", "1b", "1/3", "2/3", 0.209], ["S", "3d", 0.0962, 0.2432, 0.2205], ["S", "3d", 0.1909, 0.7665, 0.727], ["S", "3d", 0.4289, 0.2301, 0.8913], ["S", "3d", 0.5306, 0.0972, 0.4255]], "relaxed_in": "r²SCAN", "starting_structure": "a calculated one from the Alexandria database"}, "ground_state": {"method": "r²SCAN", "program": "our DFT code", "energy_above_hull_meV_per_atom": 46, "magnetic_order": "ferromagnetic", "kind_of_order_is_decided_in_this_method": false}, "notes_on_the_results": {"notes": ["The remaining notes are on the crystal's structure and ground state.", "The magnetic order is undecided, since the lowest states are too close to rank with confidence. DFT often gives a metal weak moments that the real one lacks, so this one's may not be real.", "The ground state's Fermi level lies about 0.2 eV below a gap of about 2.7 eV, with 1 hole between them for every 23 atoms. A functional without exact exchange, or a high symmetry, can spread out a carrier that the real crystal traps."]}, "run_times": {"this_property": ["Our DFT code, r²SCAN single point with Bader charges (23 atoms, 216 k-points, spin-polarised): 2.0 min on 16 vCPUs (Intel Xeon)."]}}